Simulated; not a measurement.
{"material": "amorphous Si₁₉Te₈₁", "family": "infrared chalcogenide glasses", "design": {"base": "Te", "second": "Si", "second_percent": 19, "third": null, "third_percent": 0, "fourth": null, "fourth_percent": 0}, "nominal_atomic_percent": {"Si": 19.0, "Te": 81.0}, "method": "One cell of this glass, which learned potentials quenched from the melt and DFT then relaxed. One cell's values scatter about the glass's. The melts were cooled under a load, which was chosen to bring six trial glasses near their measured densities. So fast a quench leaves more disorder than a real glass has, and the composition may really crystallise or unmix. VASP then calculated the cells in r²SCAN+rVV10 at one k-point, without spin. A cell counts as relaxed if no force is over 0.15 eV/Å. A learned potential proposes how the ions follow a strain or a field, and directions in which it slides are pinned. That can leave one cell's modulus a fifth too high. The moduli are Voigt's averages, an upper bound. Neighbours are counted within 0.4 Å of the sum of their covalent radii but not across four-membered rings, and their means are over the atoms. The mean bond length averages each kind of bond's median. The formation energy is from the elements' crystals and molecules, whose runs had their own cutoff and k-meshes, with no correction. The electrons' responses are plain r²SCAN's. The spectrum is of independent electrons on a finer mesh, with the empty bands raised by HSE06's shift. Tauc's line is fitted where α is 100,000 to 400,000 per cm. The index is at 1550 nm, from that spectrum alone. The index leaves out the defects' absorption, below the Tauc gap or under 0.25 eV in r²SCAN. A nearly gapless cell's index can be a fifth from the others'.", "check_against_measurements": {"summary": "Against measurements on chalcogenide films and glasses, this method's mean error, and its root-mean-square error in a change, were: density 3% low and 4% (32 cases, and 1 with no value); Young's modulus 14% low and 20% (32 cases); index 7% high and 11% (18 cases); dielectric constant κ 4% high and 24% (8 cases, and 2 with no value); Tauc gap 22% low and 29% (27 cases). Over amorphous materials of all sorts, they were 1% high and 2% for 50 bond lengths, and 1% high and 13% for 53 coordination numbers. Between like materials the Tauc gap did no better than predicting no change. There were too few cases to judge dielectric constant κ. No formation energy or thermal conductivity was compared.", "properties": {"density": {"bar": "met", "least_change_taken_as_resolved": "10%"}, "Young's modulus": {"bar": "missed, with an error in a change of 20%, against a bar of 13% and 44% for predicting no change", "least_change_taken_as_resolved": "22%"}, "refractive index": {"bar": "missed, with an error in a change of 11%, against a bar of 3.5% and 22% for predicting no change", "least_change_taken_as_resolved": "13%"}, "mean bond length": {"bar": "missed, with an error in a change of 2.7% among films, against a bar of 2% and 22% for predicting no change", "least_change_taken_as_resolved": "4%"}, "mean coordination number": {"bar": "missed, with an error in a change of 13% (15% among films), against a bar of 10% and 69% for predicting no change", "least_change_taken_as_resolved": "17%"}}, "failed": {"Tauc gap, between like materials": "an error in a change of 29%, against a bar of 9% and 24% for predicting no change"}}, "atoms_in_the_cell": {"Si": 19, "Te": 81}, "density_g_per_cm3": 4.876, "youngs_modulus_gpa": 17.176, "mean_coordination": 2.56, "mean_bond_length_angstrom": 2.669, "formation_energy_ev_per_atom": 0.052, "refractive_index": 3.678, "tauc_gap_ev": 1.012, "bulk_modulus_gpa": 13.038, "shear_modulus_gpa": 6.707, "electronic_dielectric_constant": 12.253, "hse06_gap_between_levels_at_gamma_ev": 1.131, "failures": [], "structure_from_the_learned_potential": {"cubic_cell_side_angstrom": 15.269, "positions_angstrom": {"Si": [[4.833, 7.529, 0.325], [9.669, 8.66, 9.958], [14.64, 3.256, 1.348], [10.526, 10.293, 8.535], [3.627, 7.661, 7.343], [12.986, 5.506, 2.97], [0.544, 4.538, 8.909], [5.528, 4.386, 14.114], [3.062, 12.516, 10.912], [4.726, 14.995, 3.538], [2.27, 10.086, 14.894], [10.849, 9.028, 11.936], [14.195, 11.295, 0.464], [15.086, 2.587, 14.385], [11.548, 13.149, 0.226], [12.952, 4.199, 11.843], [6.771, 1.18, 5.396], [11.705, 14.686, 6.345], [5.737, 8.864, 4.425]], "Te": [[4.651, 10.872, 3.278], [2.413, 14.306, 4.253], [10.737, 5.384, 11.748], [3.245, 13.491, 13.217], [12.954, 10.624, 9.291], [9.87, 14.987, 11.625], [6.043, 2.029, 7.632], [1.927, 0.5, 12.131], [5.278, 3.181, 11.903], [6.282, 9.579, 0.677], [0.927, 8.761, 4.591], [0.564, 1.351, 2.46], [13.385, 3.992, 9.351], [1.29, 4.071, 12.961], [4.159, 6.92, 4.992], [5.558, 5.721, 1.96], [2.139, 2.637, 9.505], [13.315, 12.704, 13.77], [3.785, 3.892, 0.592], [4.564, 10.017, 7.648], [14.133, 8.868, 15.194], [10.526, 6.831, 8.439], [5.658, 0.013, 11.103], [10.445, 8.849, 6.447], [5.183, 2.187, 3.72], [11.758, 7.522, 2.071], [4.56, 14.252, 1.159], [8.915, 2.347, 13.457], [6.485, 13.964, 5.066], [1.078, 7.911, 7.387], [0.87, 0.393, 15.026], [8.063, 12.623, 2.33], [12.503, 11.964, 2.226], [9.863, 5.849, 4.368], [7.397, 13.758, 13.544], [8.22, 4.353, 6.057], [0.165, 5.425, 2.384], [1.295, 11.865, 1.187], [2.652, 10.074, 10.665], [6.705, 0.447, 0.072], [9.194, 11.994, 15.121], [13.161, 8.461, 11.087], [12.14, 3.48, 1.713], [10.148, 14.502, 3.076], [12.46, 5.371, 5.427], [4.226, 6.084, 9.223], [12.781, 0.32, 4.327], [7.988, 3.993, 11.373], [7.878, 11.525, 11.094], [2.474, 7.975, 0.997], [15.129, 2.172, 6.028], [7.566, 8.046, 2.922], [10.536, 11.552, 12.055], [1.146, 13.793, 9.943], [7.832, 0.558, 9.411], [7.196, 8.565, 10.232], [10.944, 0.28, 0.563], [9.801, 8.413, 14.124], [7.786, 4.186, 0.02], [9.145, 12.385, 8.355], [13.277, 13.891, 8.145], [5.127, 6.738, 13.244], [10.319, 12.679, 5.695], [14.913, 12.594, 6.041], [4.475, 10.59, 13.792], [10.447, 1.318, 7.498], [11.846, 0.679, 9.946], [7.031, 9.559, 6.438], [13.004, 1.979, 13.083], [13.906, 10.117, 5.17], [11.152, 6.116, 14.82], [0.567, 4.963, 6.398], [9.085, 2.006, 4.73], [5.208, 12.919, 9.624], [0.577, 9.67, 13.06], [2.306, 1.387, 7.017], [1.154, 11.307, 8.344], [3.251, 11.894, 5.525], [1.174, 6.585, 10.181], [14.321, 5.713, 13.354], [7.018, 6.076, 8.768]]}}, "structure_relaxed_by_dft": {"cubic_cell_side_angstrom": 15.469, "positions_angstrom": {"Si": [[4.737, 7.517, 0.137], [9.714, 9.053, 10.423], [14.761, 3.227, 1.485], [10.618, 10.578, 8.888], [3.534, 7.668, 7.206], [13.158, 5.584, 3.095], [0.745, 4.405, 8.912], [5.401, 4.558, 13.629], [3.291, 12.689, 11.095], [4.605, 15.232, 3.775], [2.232, 10.157, 15.176], [10.984, 9.266, 12.351], [14.367, 11.358, 0.584], [0.002, 2.853, 14.727], [11.716, 13.228, 0.459], [13.396, 4.413, 11.74], [6.769, 1.362, 5.459], [11.913, 14.915, 6.59], [5.674, 8.812, 4.313]], "Te": [[4.833, 10.919, 3.138], [2.342, 14.254, 4.26], [11.078, 5.397, 12.01], [3.555, 13.795, 13.357], [12.969, 11.194, 9.679], [10.148, 15.206, 11.537], [6.115, 2.349, 7.679], [2.176, 0.505, 12.207], [5.402, 3.236, 11.51], [6.303, 9.5, 0.515], [0.55, 8.996, 4.943], [0.415, 1.212, 2.443], [13.699, 4.305, 9.215], [1.634, 4.661, 14.001], [3.844, 7.073, 4.764], [5.723, 5.563, 1.502], [1.781, 2.09, 8.958], [13.415, 12.769, 14.123], [4.105, 3.465, 0.011], [4.528, 9.972, 7.654], [14.303, 8.948, 15.414], [10.455, 6.959, 9.038], [5.894, 15.332, 11.057], [10.578, 8.969, 6.939], [4.961, 2.272, 3.938], [11.993, 7.616, 2.161], [4.547, 14.513, 1.385], [9.4, 1.7, 13.335], [6.375, 14.341, 5.384], [0.958, 7.89, 7.527], [1.104, 0.611, 15.125], [8.161, 12.67, 2.685], [12.748, 12.068, 2.436], [9.973, 6.115, 4.528], [7.592, 13.689, 14.147], [8.385, 4.527, 6.177], [0.129, 5.382, 2.528], [1.274, 11.957, 1.25], [2.854, 10.231, 11.032], [6.829, 0.233, 0.314], [9.357, 11.955, 0.208], [13.172, 8.796, 11.126], [12.261, 3.524, 1.896], [10.124, 14.584, 3.311], [12.573, 5.627, 5.541], [4.278, 5.865, 8.797], [13.154, 0.039, 4.457], [8.305, 3.698, 11.689], [7.894, 11.705, 11.285], [2.465, 8.026, 1.063], [14.175, 2.356, 5.607], [7.436, 7.755, 2.8], [10.493, 11.744, 12.58], [1.327, 13.917, 10.158], [7.821, 0.825, 9.312], [7.252, 8.795, 10.438], [11.026, 0.134, 0.788], [10.044, 8.402, 14.485], [7.813, 4.757, 14.368], [9.145, 12.601, 8.607], [13.628, 14.248, 8.345], [4.615, 6.921, 13.146], [10.499, 12.925, 5.989], [15.167, 12.781, 6.437], [4.469, 10.738, 14.106], [10.707, 1.516, 7.524], [12.031, 1.151, 10.024], [6.936, 9.233, 6.445], [13.708, 2.243, 13.009], [13.819, 10.402, 5.726], [11.493, 6.153, 15.209], [0.933, 5.12, 6.474], [9.061, 2.175, 4.711], [5.346, 12.997, 9.617], [0.562, 9.801, 13.306], [1.402, 2.027, 6.198], [1.36, 11.229, 8.72], [3.487, 11.968, 5.464], [1.887, 6.127, 10.426], [14.982, 6.149, 12.641], [7.73, 6.175, 9.134]]}}, "run_times": ["melt and quench on a learned NEP in LAMMPS, and an anneal on PET-MAD-S 1.6, 6 runs (100 atoms): 973 to 1,748 s each on 4 vCPUs (AMD EPYC).", "r²SCAN+rVV10 relaxation in VASP, 6 runs (100 atoms): 634 to 2,003 s each on 16 vCPUs (AMD EPYC, Intel Xeon).", "r²SCAN response to a field in VASP, with no result, 3 runs: 103 to 149 s each on 16 vCPUs (AMD EPYC, Intel Xeon).", "r²SCAN+rVV10 elastic constants in VASP, 6 runs (100 atoms): 845 to 1,619 s each on 16 vCPUs (AMD EPYC, Intel Xeon).", "HSE06 levels in VASP, 4 runs (100 atoms): 159 to 258 s each on 16 vCPUs (AMD EPYC, Intel Xeon).", "r²SCAN optical spectrum in VASP, 4 runs (100 atoms): 579 to 827 s each on 16 vCPUs (AMD EPYC).", "r²SCAN response to a field in VASP (100 atoms): 1,432 s on 16 vCPUs (Intel Xeon).", "r²SCAN+rVV10 force constants in VASP (100 atoms): 567 s on 16 vCPUs (Intel Xeon)."]}